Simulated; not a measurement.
{"series": "Ions by the loss of X from IrFX, in the gas", "what_changes": "the ligand X", "about": "These values are gathered from the members' own records, and the series may have further members that aren't given here. A pair of members is compared in the methods that have both. The methods disagree on it if two put it in opposite orders, each by more than any stated margin, and it's otherwise too close to tell if one is within that margin. Signs are counted likewise. A percentage is null where the mean size is within the margin. Agreement between methods doesn't show that they're right.", "quantities": [{"quantity": "the threshold at 0 K of dissociative attachment, with the electron on what is lost, in eV", "methods_and_checks": ["A threshold is the least energy that an electron has to bring for the parts at rest, with no barrier or resonance calculated, and a negative one means that the step gives out energy. Single points in PySCF, in a triple-zeta basis with diffuse functions (quadruple zeta for CCSD(T)), on ωB97X-D3(BJ) structures, with a shared spin–orbit shift and, unless the value is vertical, zero-point energy. A member may never have been made. Each ion has the lowest form that any start reached. Other isomers weren't searched for, and may lie lower. Thresholds of attachment aren't checked against measurements."], "members": [{"member": "e⁻ + IrHF → IrF + H⁻ (X = H)", "note": "The spin–orbit shift, which is only rough for a transition metal's ions, is 0.32 eV for this value. The quartet of IrHF lies too close to its doublet to be sure of its spin.", "ωB97M-V": 2.08, "PBE0-D3(BJ)": 2.28, "r²SCAN-D4": 2.19, "B2GP-PLYP-D3(BJ)": 2.31, "CCSD(T)": 2.22}, {"member": "e⁻ + IrMeF → IrF + CH3⁻ (X = Me)", "note": "IrMeF has 1 further Ir–H contact at a bonding distance (1.93 Å). The spin–orbit shift, which is only rough for a transition metal's ions, is 0.38 eV for this value. The quartet of IrMeF lies too close to its doublet to be sure of its spin.", "ωB97M-V": 2.7, "PBE0-D3(BJ)": 2.93, "r²SCAN-D4": 2.91, "B2GP-PLYP-D3(BJ)": 2.91, "CCSD(T)": 2.85}, {"member": "e⁻ + IrF2 → IrF + F⁻ (X = F)", "ωB97M-V": 1.58, "PBE0-D3(BJ)": 1.65, "r²SCAN-D4": 1.48, "B2GP-PLYP-D3(BJ)": 1.47, "CCSD(T)": 1.53}, {"member": "e⁻ + IrFCl → IrF + Cl⁻ (X = Cl)", "note": "The spin–orbit shift, which is only rough for a transition metal's ions, is 0.35 eV for this value.", "ωB97M-V": 0.47, "PBE0-D3(BJ)": 0.63, "r²SCAN-D4": 0.7, "B2GP-PLYP-D3(BJ)": 0.55, "CCSD(T)": 0.59}, {"member": "e⁻ + IrF(NH2) → IrF + NH2⁻ (X = NH2, amido)", "note": "The spin–orbit shift, which is only rough for a transition metal's ions, is 0.32 eV for this value. The quartet of IrF(NH2) lies too close to its doublet to be sure of its spin. Its own record has more doubts.", "ωB97M-V": 2.95, "PBE0-D3(BJ)": 3.19, "r²SCAN-D4": 3.27, "B2GP-PLYP-D3(BJ)": 3.09, "CCSD(T)": 3.11}], "agreement": {"margin": 0.05, "all methods": {"on_each_member's_sign": {"agree": 5, "disagree": 0}, "on_each_pair's_order": {"agree": 10, "disagree": 0}}, "PBE0-D3(BJ) against ωB97M-V": {"on_each_member's_sign": {"agree": 5, "disagree": 0}, "on_each_pair's_order": {"agree": 10, "disagree": 0}, "mean_difference": 0.18, "mean_absolute_difference_as_percent_of_the_mean_size": 9.2, "mean_absolute_difference_in_changes_between_members_as_percent_of_their_mean_size": 6.7}, "r²SCAN-D4 against ωB97M-V": {"on_each_member's_sign": {"agree": 5, "disagree": 0}, "on_each_pair's_order": {"agree": 10, "disagree": 0}, "mean_difference": 0.154, "mean_absolute_difference_as_percent_of_the_mean_size": 9.9, "mean_absolute_difference_in_changes_between_members_as_percent_of_their_mean_size": 15.8}, "B2GP-PLYP-D3(BJ) against ωB97M-V": {"on_each_member's_sign": {"agree": 5, "disagree": 0}, "on_each_pair's_order": {"agree": 10, "disagree": 0}, "mean_difference": 0.11, "mean_absolute_difference_as_percent_of_the_mean_size": 7.9, "mean_absolute_difference_in_changes_between_members_as_percent_of_their_mean_size": 13.3}, "CCSD(T) against ωB97M-V": {"on_each_member's_sign": {"agree": 5, "disagree": 0}, "on_each_pair's_order": {"agree": 10, "disagree": 0}, "mean_difference": 0.104, "mean_absolute_difference_as_percent_of_the_mean_size": 6.3, "mean_absolute_difference_in_changes_between_members_as_percent_of_their_mean_size": 7.4}}}, {"quantity": "the threshold at 0 K of dissociative ionisation, in eV", "methods_and_checks": ["A threshold is the least energy that an electron has to bring for the parts at rest, with no barrier or resonance calculated, and a negative one means that the step gives out energy. Single points in PySCF, in a triple-zeta basis with diffuse functions (quadruple zeta for CCSD(T)), on ωB97X-D3(BJ) structures, with a shared spin–orbit shift and, unless the value is vertical, zero-point energy. A member may never have been made. Each ion has the lowest form that any start reached. Other isomers weren't searched for, and may lie lower. The check that follows covers only the members that are marked as within it. On 16 measured thresholds of dissociative ionisation (of halomethanes, three hydrides and three carbonyls), ωB97M-V is off by a mean of 0.25 eV (2.1%), which passes the limit of 3% that was set beforehand, as do its trends."], "members": [{"member": "e⁻ + IrHF → IrF⁺ + H + 2 e⁻ (X = H)", "note": "The quartet of IrHF lies too close to its doublet to be sure of its spin.", "ωB97M-V": 12.19, "PBE0-D3(BJ)": 12.2, "r²SCAN-D4": 12.36, "B2GP-PLYP-D3(BJ)": 12.25, "CCSD(T)": 12.31}, {"member": "e⁻ + IrMeF → IrF⁺ + CH3 + 2 e⁻ (X = Me)", "note": "IrMeF has 1 further Ir–H contact at a bonding distance (1.93 Å). The quartet of IrMeF lies too close to its doublet to be sure of its spin.", "ωB97M-V": 12.09, "PBE0-D3(BJ)": 12.2, "r²SCAN-D4": 12.27, "B2GP-PLYP-D3(BJ)": 12.29, "CCSD(T)": 12.28}, {"member": "e⁻ + IrF2 → IrF⁺ + F + 2 e⁻ (X = F)", "ωB97M-V": 14.26, "PBE0-D3(BJ)": 14.21, "r²SCAN-D4": 14.26, "B2GP-PLYP-D3(BJ)": 14.25, "CCSD(T)": 14.25}, {"member": "e⁻ + IrFCl → IrF⁺ + Cl + 2 e⁻ (X = Cl)", "ωB97M-V": 13.4, "PBE0-D3(BJ)": 13.49, "r²SCAN-D4": 13.76, "B2GP-PLYP-D3(BJ)": 13.48, "CCSD(T)": 13.49}, {"member": "e⁻ + IrF(NH2) → IrF⁺ + NH2 + 2 e⁻ (X = NH2, amido)", "note": "The quartet of IrF(NH2) lies too close to its doublet to be sure of its spin. In the reference determinant of B2GP-PLYP-D3(BJ), IrF(NH2) is a mixture of spins (⟨S²⟩ is 1.01, against 0.75 for a pure doublet), which makes B2GP-PLYP-D3(BJ) less sure.", "ωB97M-V": 12.96, "PBE0-D3(BJ)": 13.07, "r²SCAN-D4": 13.29, "B2GP-PLYP-D3(BJ)": 13.16, "CCSD(T)": 13.21}], "agreement": {"margin": 0.05, "all methods": {"on_each_member's_sign": {"agree": 5, "disagree": 0}, "on_each_pair's_order": {"agree": 9, "disagree": 0, "too_close_to_tell": 1}}, "PBE0-D3(BJ) against ωB97M-V": {"on_each_member's_sign": {"agree": 5, "disagree": 0}, "on_each_pair's_order": {"agree": 9, "disagree": 0, "too_close_to_tell": 1}, "mean_difference": 0.054, "mean_absolute_difference_as_percent_of_the_mean_size": 0.6, "mean_absolute_difference_in_changes_between_members_as_percent_of_their_mean_size": 7.6}, "r²SCAN-D4 against ωB97M-V": {"on_each_member's_sign": {"agree": 5, "disagree": 0}, "on_each_pair's_order": {"agree": 10, "disagree": 0}, "mean_difference": 0.208, "mean_absolute_difference_as_percent_of_the_mean_size": 1.6, "mean_absolute_difference_in_changes_between_members_as_percent_of_their_mean_size": 15.9}, "B2GP-PLYP-D3(BJ) against ωB97M-V": {"on_each_member's_sign": {"agree": 5, "disagree": 0}, "on_each_pair's_order": {"agree": 9, "disagree": 0, "too_close_to_tell": 1}, "mean_difference": 0.106, "mean_absolute_difference_as_percent_of_the_mean_size": 0.8, "mean_absolute_difference_in_changes_between_members_as_percent_of_their_mean_size": 10.1}, "CCSD(T) against ωB97M-V": {"on_each_member's_sign": {"agree": 5, "disagree": 0}, "on_each_pair's_order": {"agree": 9, "disagree": 0, "too_close_to_tell": 1}, "mean_difference": 0.128, "mean_absolute_difference_as_percent_of_the_mean_size": 1.0, "mean_absolute_difference_in_changes_between_members_as_percent_of_their_mean_size": 11.2}}}, {"quantity": "the threshold at 0 K of dissociative attachment, with the electron on what remains, in eV", "methods_and_checks": ["A threshold is the least energy that an electron has to bring for the parts at rest, with no barrier or resonance calculated, and a negative one means that the step gives out energy. Single points in PySCF, in a triple-zeta basis with diffuse functions (quadruple zeta for CCSD(T)), on ωB97X-D3(BJ) structures, with a shared spin–orbit shift and, unless the value is vertical, zero-point energy. A member may never have been made. Each ion has the lowest form that any start reached. Other isomers weren't searched for, and may lie lower. Thresholds of attachment aren't checked against measurements."], "members": [{"member": "e⁻ + IrHF → IrF⁻ + H (X = H)", "note": "The quartet of IrHF lies too close to its doublet to be sure of its spin.", "ωB97M-V": 1.24, "PBE0-D3(BJ)": 1.13, "r²SCAN-D4": 1.09, "B2GP-PLYP-D3(BJ)": 1.07, "CCSD(T)": 1.03}, {"member": "e⁻ + IrMeF → IrF⁻ + CH3 (X = Me)", "note": "IrMeF has 1 further Ir–H contact at a bonding distance (1.93 Å). The quartet of IrMeF lies too close to its doublet to be sure of its spin.", "ωB97M-V": 1.14, "PBE0-D3(BJ)": 1.13, "r²SCAN-D4": 0.99, "B2GP-PLYP-D3(BJ)": 1.11, "CCSD(T)": 1.0}, {"member": "e⁻ + IrF2 → IrF⁻ + F (X = F)", "ωB97M-V": 3.31, "PBE0-D3(BJ)": 3.14, "r²SCAN-D4": 2.99, "B2GP-PLYP-D3(BJ)": 3.07, "CCSD(T)": 2.97}, {"member": "e⁻ + IrFCl → IrF⁻ + Cl (X = Cl)", "ωB97M-V": 2.45, "PBE0-D3(BJ)": 2.42, "r²SCAN-D4": 2.49, "B2GP-PLYP-D3(BJ)": 2.3, "CCSD(T)": 2.21}, {"member": "e⁻ + IrF(NH2) → IrF⁻ + NH2 (X = NH2, amido)", "note": "The quartet of IrF(NH2) lies too close to its doublet to be sure of its spin. In the reference determinant of B2GP-PLYP-D3(BJ), IrF(NH2) is a mixture of spins (⟨S²⟩ is 1.01, against 0.75 for a pure doublet), which makes B2GP-PLYP-D3(BJ) less sure.", "ωB97M-V": 2.01, "PBE0-D3(BJ)": 2.0, "r²SCAN-D4": 2.02, "B2GP-PLYP-D3(BJ)": 1.98, "CCSD(T)": 1.93}], "agreement": {"margin": 0.05, "all methods": {"on_each_member's_sign": {"agree": 5, "disagree": 0}, "on_each_pair's_order": {"agree": 9, "disagree": 0, "too_close_to_tell": 1}}, "PBE0-D3(BJ) against ωB97M-V": {"on_each_member's_sign": {"agree": 5, "disagree": 0}, "on_each_pair's_order": {"agree": 9, "disagree": 0, "too_close_to_tell": 1}, "mean_difference": -0.066, "mean_absolute_difference_as_percent_of_the_mean_size": 3.3, "mean_absolute_difference_in_changes_between_members_as_percent_of_their_mean_size": 7.6}, "r²SCAN-D4 against ωB97M-V": {"on_each_member's_sign": {"agree": 5, "disagree": 0}, "on_each_pair's_order": {"agree": 10, "disagree": 0}, "mean_difference": -0.114, "mean_absolute_difference_as_percent_of_the_mean_size": 6.6, "mean_absolute_difference_in_changes_between_members_as_percent_of_their_mean_size": 15.9}, "B2GP-PLYP-D3(BJ) against ωB97M-V": {"on_each_member's_sign": {"agree": 5, "disagree": 0}, "on_each_pair's_order": {"agree": 9, "disagree": 0, "too_close_to_tell": 1}, "mean_difference": -0.124, "mean_absolute_difference_as_percent_of_the_mean_size": 6.1, "mean_absolute_difference_in_changes_between_members_as_percent_of_their_mean_size": 10.1}, "CCSD(T) against ωB97M-V": {"on_each_member's_sign": {"agree": 5, "disagree": 0}, "on_each_pair's_order": {"agree": 9, "disagree": 0, "too_close_to_tell": 1}, "mean_difference": -0.202, "mean_absolute_difference_as_percent_of_the_mean_size": 10.0, "mean_absolute_difference_in_changes_between_members_as_percent_of_their_mean_size": 11.2}}}]}